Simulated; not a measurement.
{"formula": "Ca2Pt4Ge3Si", "space_group": "P-4m2", "property": "surface energy and work function", "of": {"face": "(1 1 2)", "termination": "PtGe, with Ca2Pt2GeSi at 0.63 Å beneath it as cut"}, "method": {"name": "r²SCAN on a slab", "program": "dft", "known_error": "In our r²SCAN tests, work functions were 0.2 eV too low on average and up to 0.7 (37 faces of 16 crystals), and five elements' mean surface energies within 21% of measurement; compounds' are untested."}, "notes": ["The surface stress is rough: in our test on one face of a metal, it went from 0.8 to 1.9 N/m with the mesh and the thickness.", "The cut breaks 11.2 Ca–Pt (3.26 to 3.35 Å), 8.4 Ca–Ge (3.25 to 3.28 Å), 8.4 Pt–Ge (2.47 to 2.52 Å), 2.8 Ca–Si (3.28 Å), 2.8 Pt–Pt (3.01 Å) and 2.8 Pt–Si (2.47 Å) bonds per nm², besides 2.8 Ge–Si (3.01 Å) contacts, for the two new faces together.", "The slab is bare and stoichiometric. A learned potential (PET-OMat) chose its cut and starting positions, from which r²SCAN relaxed it. A reconstruction may have been missed, and no other thickness was tried.", "The values leave out spin–orbit coupling."], "structure": {"cell": {"a": 4.262, "c": 10.146}, "sites": [["Ca", "2g", 0, 0.5, 0.2542], ["Pt", "1a", 0, 0, 0], ["Pt", "1b", 0.5, 0.5, 0], ["Pt", "2g", 0, 0.5, 0.6224], ["Ge", "1c", 0.5, 0.5, 0.5], ["Ge", "2g", 0, 0.5, 0.8666], ["Si", "1d", 0, 0, 0.5]], "relaxed_in": "r²SCAN", "starting_structure": "a calculated one from the Alexandria database", "slab": {"atoms": 50, "thickness_A": 13.0, "surface_cell": {"a": 6.03, "b": 11.8, "gamma": 90.0}}}, "values": {"surface_energy_J_per_m2": 0.96, "work_function_eV": 4.12, "tensile_surface_stress_averaged_over_directions_N_per_m": 1.6, "outer_atoms_move_out_from_slab_middle_A": {"Ge": -0.04, "Pt": -0.41}}, "ground_state": {"method": "r²SCAN", "program": "dft", "energy_above_hull_meV_per_atom": 21, "magnetic_order": "none"}, "run_times": {"this_property": ["The learned potential PET-OMat, first guess at the structure, which DFT may not use (10 atoms): 8 s on 4 vCPUs (AMD EPYC).", "The learned potential PET-OMat, screening and relaxations of candidate slabs, 3 runs (at most 112 atoms): from 28 s (1 face) to 3.2 min (13 faces) on 16 vCPUs (Intel Xeon), summing to 4.2 min.", "r²SCAN relaxation in a fixed cell, 3 runs (cell with vacuum): from 51 s (20 atoms, 81 k-points, 4 steps) to 2.8 min (50 atoms, 24 k-points, 6 steps) on 16 vCPUs (Intel Xeon), summing to 5.2 min.", "r²SCAN single point, 6 runs: from 15 s (10 atoms, 1,183 k-points) to 1.9 min (30 atoms, 78 k-points, cell with vacuum) on 16 vCPUs, summing to 7.0 min.", "Together these used 4.4 vCPU-hours.", "These runs were for 3 cuts of its faces together."]}}